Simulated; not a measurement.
{"formula": "LiNiRhO4", "space_group": "Imma", "property": "relaxed structure and formation energy", "method": {"name": "r²SCAN+U (U = 2.4 eV on Ni)", "program": "dft", "known_error": "On oxides and halides with a U in our tests, it missed measured formation enthalpies by 0.03 eV per atom and volumes by 1% on average. Its competing phases and elements may have used any of our builds. Put on one zero, their energies agreed within 0.13 meV per atom in nine of ten, but about one magnetic run in fifty ended in another state."}, "notes": ["A learned potential took the relaxation's first steps, and DFT finished it. No distortion of lower symmetry was looked for, except any that an order of spins or orbitals brings, so the crystal may be unstable against one.", "The hull is built from a list of measured and predicted phases of these elements, in the same method. Most of those were relaxed by a learned potential and then loosely by DFT, which in a few left the potential's cell as it was.", "The energies of the metals with a U, and of O₂, F₂ and Cl₂, each have a shift that is fitted to measured formation enthalpies.", "The states at the Fermi level are averaged over about 0.1 eV.", "A label such as O1 counts that element's sites, in the structure's order.", "The formation energy is relative to bcc Li, Ni's fitted energy, fcc Rh and O₂'s fitted energy.", "Our list of phases has no other structure of this formula, so none was compared.", "The calculation leaves out spin–orbit coupling, which is strong on Rh, and can change or remove the moments, and with them the order and any gap.", "r²SCAN+U can choose the wrong magnetic order, or give one to a crystal that really has none."], "caution": "Some of these results are doubtful; see the notes after them.", "structure": {"cell": {"a": 5.725, "b": 5.991, "c": 8.427}, "sites": [["Li", "4e", 0, 0.25, 0.6358], ["Ni", "4c", 0.25, 0.25, 0.25], ["Rh", "4a", 0, 0, 0], ["O", "8h", 0, 0.0331, 0.2333], ["O", "8i", 0.2258, 0.25, 0.001]], "relaxed_in": "r²SCAN+U (U = 2.4 eV on Ni)", "before_relaxation": {"source": "a calculated one from the Alexandria database", "space_group": "Imma", "cell": {"a": 5.86, "b": 6.073, "c": 8.551}, "sites": [["Li", "4e", 0, 0.25, 0.6372], ["Ni", "4c", 0.25, 0.25, 0.25], ["Rh", "4a", 0, 0, 0], ["O", "8h", 0, 0.0303, 0.2314], ["O", "8i", 0.2245, 0.25, 0.0007]]}}, "values": {"formation_energy_eV_per_atom": -1.3, "energy_above_hull_meV_per_atom": 16, "band_gap_eV": 0.0, "states_at_fermi_level_per_eV_per_atom": 0.22, "unenhanced_sommerfeld_coefficient_mJ_per_K2_per_mol_of_atoms": 0.51, "density_g_per_cm3": 5.34, "volume_Å3_per_atom": 10.32, "magnetic_order": "ferrimagnetic", "kind_of_order_is_decided_in_this_method": true, "net_moment_μB_per_formula_unit": 0.0, "dimensions_of_bonding": 3, "is_polar": false, "nearest_neighbours_Å": {"Ni–O": 1.94, "Li–O": 1.95, "Rh–O": 1.98}, "neighbours": {"Li": "4 O (2 at 1.95 and 2 at 2.02 Å) [LiO₄ tetrahedron, angles 107 to 114°]", "Ni": "6 O (4 at 1.94 and 2 at 2.10 Å) [NiO₆ octahedron, angles 83 to 97°]", "Rh": "6 O at 1.98 Å [RhO₆ octahedron, angles 82 to 98°]", "O1": "2 Ni at 1.94 Å, 1 Rh at 1.98 Å and 1 Li at 2.02 Å", "O2": "1 Li at 1.95 Å, 2 Rh at 1.98 Å and 1 Ni at 2.10 Å"}, "shortest_distances_of_other_pairs_Å": {"Ni–Ni": 2.86, "Ni–Rh": 2.95, "Rh–Rh": 3.0, "Li–Rh": 3.42, "Li–Li": 3.45, "Li–Ni": 3.46}, "lowest_mixture_of_other_formulas": [{"formula": "RhO2", "space_group": "P4_2/mnm", "share_of_atoms": 0.429, "formation_energy_eV_per_atom": -1.055, "structure_is_from": "the Materials Project"}, {"formula": "Li2NiO3", "space_group": "C2/m", "share_of_atoms": 0.429, "formation_energy_eV_per_atom": -1.604, "structure_is_from": "the Materials Project"}, {"formula": "NiO", "space_group": "Fm-3m", "share_of_atoms": 0.143, "formation_energy_eV_per_atom": -1.234, "structure_is_from": "the Materials Project"}], "energy_above_that_mixture_meV_per_atom": 16}, "notes_on_the_results": {"notes": ["Through its 4 O, Li shares corners with 6 Ni and 6 Rh. Through its 6 O, Ni shares edges with 2 Ni and 4 Rh, and corners with 6 Li. Through its 6 O, Rh shares edges with 4 Ni and 2 Rh, and corners with 6 Li.", "Occupations of the d shells' natural orbitals, out of 1 for each spin, with U = 2.4 eV on Ni: Ni, majority 1.00 × 3, 0.97, 0.77 and minority 1.00 × 3, 0.28, 0.19.", "The electrons with a U may settle in several states, and this is the lowest that a search found in this cell.", "It has no gap, as the valence and conduction bands overlap, by at least 0.23 eV.", "The crystal comes out as a metal with its U, which suits insulators: a U favours moments, and an order of charges or orbitals that would open a gap can be missed."]}, "run_times": {"relaxation_and_ground_state": ["The learned potential PET-OMat, first guess at the structure, which DFT may not use (14 atoms): 8 s on 4 vCPUs (AMD EPYC).", "r²SCAN+U single point, 9 runs (14 atoms): from 13 s (48 k-points, spin-polarised, light settings) to 33 s (5×5×5 k-mesh, spin-polarised, light settings) on 4 vCPUs (Intel Xeon), summing to 3.4 min.", "r²SCAN+U single point, 5 runs (spin-polarised): from 16 s (14 atoms, 5×5×5 k-mesh, light settings) to 49 s (28 atoms, 288 k-points) on 16 vCPUs, summing to 2.2 min.", "r²SCAN+U search for the lowest filling of the orbitals, 2 runs (14 atoms, 16 k-points, spin-polarised, light settings): 13 to 50 s each on 4 vCPUs (Intel Xeon).", "r²SCAN+U relaxation, 3 runs: from 19 s (14 atoms, 300 k-points, 8 steps) to 65 s (28 atoms, 72 k-points, spin-polarised, 10 steps) on 16 vCPUs (Intel Xeon), summing to 2.1 min.", "r²SCAN+U single point, 3 runs (28 atoms, 64 k-points, spin-polarised, light settings): 30 s to 4.5 min each on 16 vCPUs, summing to 5.8 min.", "r²SCAN+U single point (14 atoms, 5×5×5 k-mesh, spin-polarised, light settings): 70 s on 4 vCPUs (Intel Xeon).", "r²SCAN+U single point with band energies, 6 runs (14 atoms, 576 k-points, spin-polarised): from 16 s (bands at 15 k-points) to 48 s (bands at 398 k-points) on 16 vCPUs (Intel Xeon), summing to 3.0 min.", "Together these used 3.9 vCPU-hours."]}}